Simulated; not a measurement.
{"formula": "CaFeSi2O6", "space_group": "P-1", "property": "the electronic and static permittivities, Born charges and optical vibrations at Γ", "method": {"name": "the dielectric response, starting from the crystal as relaxed in PBEsol", "program": "our DFT code", "run_in": "PBEsol", "as_run": ["Our DFT code calculated the response to a field and the vibrations at Γ by perturbation theory in PBEsol, for the relaxed crystal, in its magnetic order."], "by_quantity": ["birefringence: PBEsol, of the electrons alone, at long wavelengths; in size", "refractive index: PBEsol, of the electrons alone, at long wavelengths"], "in_general": "Perturbation theory gives the electronic permittivity and, except in most magnets, the Born charges. Where it can't take the ground state's functional, another stands in. Harmonic vibrations give the ions' part. Against measurements, r²SCAN's electronic permittivity was typically 5% off (HSE06's 2%), at worst 31% high or 66% low, and the top frequency 3%. Across 120 crystals, r²SCAN's static permittivity was typically 4% off below 20, and 21% above. Our DFT code gives the electrons' response and force constants. A repeat uses VASP. Our own scripts take slopes where runs give only forces or Berry phases, impose symmetry and sum rules, find the modes, and apply Gonze and Lee's formulas.", "caveats": ["In our tests r²SCAN's ε∞ was 7% above measurement in GaAs, but 29% in Cu₂O, whose band edge has d states."]}, "notes": ["Our DFT code calculated the response to a field and the vibrations at Γ by perturbation theory in PBEsol, for the relaxed crystal, in its magnetic order."], "caution": "Some of these results are doubtful; see the notes after them.", "structure": {"cell": {"a": 5.185, "b": 6.61, "c": 6.676, "alpha": 83.16, "beta": 80.57, "gamma": 78.35}, "sites": [["Ca", "2i", 0.2405, 0.1936, 0.2975], ["Fe", "2i", 0.2831, 0.5798, 0.9238], ["Si", "2i", 0.2329, 0.1183, 0.8096], ["Si", "2i", 0.2686, 0.6943, 0.3916], ["O", "2i", 0.0085, 0.8772, 0.3307], ["O", "2i", 0.1436, 0.2934, 0.9692], ["O", "2i", 0.1811, 0.6187, 0.6241], ["O", "2i", 0.3347, 0.8838, 0.8955], ["O", "2i", 0.338, 0.5229, 0.2281], ["O", "2i", 0.4872, 0.1701, 0.6292]], "relaxed_in": "PBEsol", "starting_structure": "a measured one from the Crystallography Open Database"}, "values": {"electronic_permittivity": 5.02, "static_permittivity": 11.2, "refractive_index": 2.241, "birefringence": 0.676, "lowest_optical_vibration_at_Γ_in_cm⁻¹": 109, "highest_vibration_at_Γ_without_the_longitudinal_shift_in_cm⁻¹": 1013, "highest_vibration_at_Γ_with_the_longitudinal_shift_in_cm⁻¹": 1096}, "notes_on_the_results": {"notes": ["Electronic permittivity ε∞, with the ions held: principal values of 3.83, 4.31 and 6.93, with a mean of 5.02. Well below the gap and above the vibrations, the mean gives a refractive index of 2.241, and the birefringence is 0.676. In PBEsol, whose gaps are usually too narrow, the least direct gap is only 0.39 eV, so the index and the figures that follow from it may be too large. In our tests r²SCAN's ε∞ was 7% above measurement in GaAs, but 29% in Cu₂O, whose band edge has d states.", "Born charges in e, as means over directions, with their range over an element's sites: Ca +2.53, Fe +2.24, Si +3.39 to +3.42, O −2.02 to −1.73.", "Static permittivity, with the ions free and the cell held: principal values of 9.67, 10.3 and 13.8, with a mean of 11.2. Of the 6.21 that the ions add to the mean, 0.76 comes from the vibration at 123 cm⁻¹ (kinetic energy 43% Ca, 33% O and 21% Fe), 0.76 from that at 227 cm⁻¹ (46% O, 32% Fe and 19% Ca) and 0.64 from that at 208 cm⁻¹ (60% Ca, 23% O and 10% Si). The polar vibrations' mean frequency, weighted by what each adds and taken over inverse squares, is 225 cm⁻¹.", "Optical vibrations at Γ, without the longitudinal shift, run from 109 to 1013 cm⁻¹, and number 57. The lowest one's kinetic energy is 49% Ca, 26% O and 16% Si, and the highest one's 56% O and 44% Si. With the field that a long polar wave brings, the highest frequency in any direction is 1096 cm⁻¹."], "on_the_method": {"caveats": ["In PBEsol, whose gaps are usually too narrow, the least direct gap is only 0.39 eV, so the index and the figures that follow from it may be too large."]}}, "run_times": {"this_calculation": ["Our DFT code, PBEsol DFPT Γ-point phonons, permittivity and Born charges with their ground state (20 atoms, 175 k-points, 288-point k-mesh for the field's response in a reduced basis, spin-polarised): 22 min on 16 vCPUs (AMD EPYC)."]}}